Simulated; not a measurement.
{"formula": "AlAs", "space_group": "F-43m", "property": "the elastic constants, and the bulk, shear and Young's moduli", "method": {"name": "small strains, starting from the crystal as relaxed in optB86b-vdW", "program": "VASP 6.6.1", "run_in": "optB86b-vdW", "as_run": ["VASP strained the relaxed crystal, in optB86b-vdW."], "in_general": "The cell is strained slightly along each independent direction, its atoms are relaxed, and the elastic constants are read from the stresses, in the ground state's own method and magnetic order. The moduli are Hill's means for a dense polycrystal at 0 K. They say how a perfect crystal gives at first, and nothing of when it yields or breaks. Our DFT code, VASP or ABINIT gives the forces and stresses, and our own scripts fit the constants to them. Outside our DFT code they also relax the atoms, and they correct VASP's stress for its cutoff."}, "notes": ["VASP strained the relaxed crystal, in optB86b-vdW."], "structure": {"cell": {"a": 5.697}, "sites": [["Al", "4a", 0, 0, 0], ["As", "4c", 0.25, 0.25, 0.25]], "relaxed_in": "optB86b-vdW", "starting_structure": "a measured one from the Crystallography Open Database"}, "values": {"bulk_modulus_in_GPa": 70, "shear_modulus_in_GPa": 41, "Young's_modulus_in_GPa": 102}, "notes_on_the_results": {"notes": ["Elastic constants in GPa (atoms relaxed under strains of about 1%): C₁₁ = 107, C₁₂ = 51.9, C₄₄ = 53.2.", "A polycrystal, by Hill's mean: bulk modulus 70.2 GPa, shear modulus 40.8 GPa, Young's modulus 102 GPa, Poisson's ratio 0.26."]}, "run_times": {"this_calculation": ["The learned potential PET-OMat, finite-difference Hessian to precondition DFT's relaxation, 2 runs (2 atoms): 9 s each on 4 vCPUs (AMD EPYC).", "VASP, optB86b-vdW relaxation in a fixed cell for the elastic constants, 2 runs (2 atoms, 7×7×7 k-mesh, 2 steps): 26 to 30 s each on 16 vCPUs (AMD EPYC).", "Together these used 16 vCPU-minutes."]}}